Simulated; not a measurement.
{"formula": "LiHgAsCl6", "space_group": "C2", "property": "one free layer's structure and bands, and the energy to peel it off the crystal", "method": {"name": "r²SCAN+rVV10, with HSE06 for the gap that is marked so", "program": "dft", "known_error": "In our tests its exfoliation energies lay within the wide scatter of measurements for three crystals and 35% under the one measurement for a fourth, the gaps of 11 monolayers were on average a fifth narrower than tunnelling spectra give on a substrate (which itself narrows them), and the ionisation energies of three dichalcogenides were within 0.15 eV of the usual values on a substrate, so that with the narrow gaps their affinities came out 0.4 to 0.6 eV too large, while wide-gap BN's ionisation energy was 1.5 eV too small. Those tests were all without HSE06."}, "notes": ["Energies are for each Å² that the layer has in the crystal.", "Here k is in the reciprocal vectors of the layer's cell.", "The layer is polar, so its ionisation energies and affinities are for its lower face and then its upper one, by the heights in its structure.", "The layer's other figures leave out spin–orbit coupling.", "The layer was relaxed with about 14 Å of vacuum between its images, keeping its symmetry, and wasn't tested for distortions or unstable vibrations. Its cell is converged to about 0.3% by its stress, with any steps made between relaxations in fixed cells.", "The space group and the ground state are the bulk crystal's, as are the sizes of the errors in the later notes, though their warnings about the method hold for the layer too.", "The remaining notes are on the crystal's structure and ground state.", "The gap of a halide in r²SCAN+rVV10 is typically 25 to 35% too narrow, by our tests."], "caution": "Some of these results are doubtful; see the notes after them.", "values": {"exfoliation_energy_meV_per_Å2": 21.9, "exfoliation_energy_meV_per_atom": 91, "exfoliation_energy_without_relaxing_the_layer_meV_per_Å2": 32.7, "layer_band_gap_eV": 3.31, "layer_gap_is_direct": null, "layer_least_direct_gap_eV": 3.32, "layer_least_direct_gap_at": "Γ", "layer_band_gap_hse06_eV": 4.16, "layer_band_gap_with_spin_orbit_eV": 3.32, "layer_ionisation_energy_eV": [6.97, 7.19], "layer_electron_affinity_eV": [3.66, 3.88], "layer_step_in_vacuum_level_eV": 0.21, "layer_magnetic_order": "none", "layer_thickness_between_outermost_nuclei_Å": 3.53, "layer_strain_when_freed_percent": {"least": -7.1, "greatest": 13.6}, "layer_spacing_in_the_crystal_Å": 5.87, "shortest_contact_between_layers_Å": 2.91}, "structure": {"free_layer": {"layer_group_in_its_standard_setting": "p112", "cell": {"a": 6.41, "b": 6.521, "gamma": 108.6}, "columns": ["element", "x", "y", "height_Å"], "atoms": [["Li", 0.5, 0.5, 0.278], ["Hg", 0.0, 0.0, -1.42], ["As", 0.5, 0.0, 1.763], ["Cl", 0.2479, 0.338, -1.763], ["Cl", 0.7521, 0.662, -1.763], ["Cl", 0.2768, 0.7752, 0.312], ["Cl", 0.7232, 0.2248, 0.312], ["Cl", 0.2656, 0.2316, 1.731], ["Cl", 0.7344, 0.7684, 1.731]], "relaxed_in": "r²SCAN+rVV10"}, "bulk_crystal": {"cell": {"a": 6.266, "b": 11.736, "c": 6.042, "beta": 97.41}, "sites": [["Li", "2a", 0, 0, 0], ["Hg", "2b", 0, 0.3061, 0.5], ["As", "2a", 0, 0.6279, 0], ["Cl", "4c", 0.175, 0.8231, 0.2609], ["Cl", "4c", 0.1917, 0.4986, 0.2239], ["Cl", "4c", 0.2075, 0.1343, 0.2416]], "relaxed_in": "r²SCAN+rVV10", "starting_structure": "a calculated one from the Alexandria database"}}, "ground_state": {"method": "r²SCAN+rVV10", "program": "dft", "energy_above_hull_meV_per_atom": 57, "magnetic_order": "none"}, "notes_on_the_results": {"notes": ["The layer changes its shape when it's freed, with atoms moving by up to 0.5 Å.", "The layer's gap comes out indirect, with its valence top at a point near k = (0.1, 0.14) and its conduction bottom at Γ, but by under 0.1 eV, too little for the method to settle.", "In HSE06, by the DFT code, at the same positions and without spin–orbit coupling or a dipole correction, the layer's gap is 4.16 eV, direct or nearly so. The crystal's gap in HSE06 is 3.35 eV.", "In the DFT code's r²SCAN+rVV10, with no dipole correction, the layer's gap is 3.32 eV with spin–orbit coupling and 3.32 eV without.", "The shortest contact between the crystal's layers is As–Cl, which may be partly a chemical bond, unlike those in the van der Waals crystals of our tests.", "The remaining notes are on the crystal's structure and ground state.", "The crystal's relaxation began in space group P1 with 9 atoms in the primitive cell, and ended within 0.03 Å of the higher symmetry of space group C2."]}, "run_times": {"this_property": ["r²SCAN+rVV10 single point, 6 runs (9 atoms): from 15 s to 21 s (both of those: 80 k-points) on 4 vCPUs (Intel Xeon), summing to 1.9 min.", "r²SCAN+rVV10 relaxation in a fixed cell, 11 runs (9 atoms, 16 k-points, cell with vacuum): from 8 s (5 steps) to 19 s (8 steps) on 16 vCPUs (Intel Xeon), summing to 2.3 min.", "r²SCAN+rVV10 single point with band energies, 4 runs (9 atoms, cell with vacuum): from 11 s (16 k-points, bands at 20 k-points) to 23 s (16 k-points, bands at 51 k-points) on 16 vCPUs (Intel Xeon), summing to 61 s.", "r²SCAN+rVV10 single point with band energies, 2 runs (9 atoms, bands at 10 k-points, cell with vacuum): 25 s (16 k-points) and 29 s (12 k-points) on 4 vCPUs (Intel Xeon).", "HSE06 single point with band energies (9 atoms, 10 k-points, bands at 1 k-point, cell with vacuum): 14 s on 32 vCPUs (Intel Xeon).", "HSE06 single point with band energies (9 atoms, 48 k-points, bands at 7 k-points): 26 s on 16 vCPUs (Intel Xeon).", "r²SCAN+rVV10+SOC single point with band energies (9 atoms, 10 k-points, bands at 15 k-points, cell with vacuum): 29 s on 16 vCPUs (Intel Xeon).", "Together these used 86 vCPU-minutes."]}}